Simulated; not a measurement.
{"step": "AlClF* → AlF* + Cl*", "face": "Ni₂Al₃(10-11)", "about": "Part of a network of reactions for the thermal atomic layer deposition of Ni2Al3 on itself. The slab was cut from the crystal at rev-vdW-DF2's lattice (a = 4.023, c = 4.895 Å), and is 8.5 Å thick, with its lowest 56% of atoms held and Al outermost. In rev-vdW-DF2 it had the lowest surface energy of 27 endings of 9 low-index faces that aren't polar, each in its smallest cell, at chemical potentials midway between those of the film's equilibria with its two neighbouring solids. In rev-vdW-DF2's tests of this slab with Cl, CO and an adatom, a finer k-mesh than the energies' moved an energy of adsorption by up to 0.01 eV (0.9%), a wider cell (where the site was the same) by 0.01 eV (0.9%), and more held layers by 0.04 eV (2.9%), where the percentages are of those energies' mean size.", "method": "Plane-wave PAW DFT in our DFT code. rev-vdW-DF2 made the structures and vibrations, from starts that learned potentials proposed, and r²SCAN+rVV10, optB88-vdW and RPBE are single points on those structures. optB88-vdW is close kin to rev-vdW-DF2, so their agreement shows little, and RPBE has no dispersion, so it binds large fragments too weakly. A star marks what is adsorbed. Each fragment is alone in its cell on a clean face, where a film that grows is crowded and rough. Energies are electronic, with no zero-point energy unless they say so. The slab is Al60Ni30, with its lowest 50 atoms held, in a cell of 1.21 nm² by 25 Å, with a dipole correction. Its k-mesh is 2×2 shifted for structures and 3×3 for energies, which are extrapolated from a Gaussian smearing of 0.2 eV. Each energy had a search for lower electronic states. rev-vdW-DF2's also tested for a magnet, and the other methods have spin only where it found one. Wavenumbers are with the slab held still, so by the reduced mass the stretch of a bond to one of its atoms is too low, by up to about half where that atom is much the lighter. Reactants and products are each at their lowest found, and apart, from runs that aren't among those timed here. Atoms count as bonded within 1.22 times the sum of their covalent radii plus 0.1 Å, and hollows of different stacking aren't told apart.", "search": "The learned potential PET-MAD began 18 scans and 40 guesses with the bonds half made, and refined the lowest, which it also tried at 24 other places. Another learned potential climbed from 32 copies of the lowest tops. DFT tried 2 of the lowest paths, and a lower one may exist. Moves between sites and conformers are taken to be faster than the step. One calculator jumped between all these structures, which is the likely cause of any warning on its trajectory's energy.", "known_errors": ["Against 15 barriers of small molecules on Ru, Rh, Ir and NiAl, derived from measurements (three are those of functionals that match molecular beams, one of them RPBE), the mean absolute error was 0.41 eV (46% of the mean size) in rev-vdW-DF2, 0.50 (55%) in r²SCAN+rVV10, 0.35 (39%) in optB88-vdW and 0.16 (18%) in RPBE. On average rev-vdW-DF2 put the 7 from the gas 0.56 eV (77%) too low, the 5 splittings on the surface 0.29 eV (31%) too low and the 3 recombinations 0.28 eV (22%) too high. In rev-vdW-DF2, 29 differences between them of over 0.2 eV (0.87 on average) were 58% off, and 86% had the right sign. So rev-vdW-DF2 missed our pass mark (0.2 eV and 25%, with differences under 50% off and 85% right in sign). RPBE met it. Trends between faces are barely tested. No measured case had a halogen, a precursor or a large ligand, or was on Mo or a silicide.", "In all 26 whole reactions that were checked against tabulated enthalpies (of metal halides, carbonyls and RuO₄), all four methods put the way from the gaseous precursor to the film too far uphill, by a mean 1.6 to 1.9 eV a molecule (47% to 57% of the mean size). Their spread doesn't show this error, and how it's shared among the steps is unknown.", "A random 162 steps were searched again on PET-MAD alone, about three times as hard and from another seed. In rev-vdW-DF2 its top was over 0.1 eV lower (about 14% of a typical barrier) in 24, and that much higher in 11. Only 10 of the lower ones were converged saddles that lead to the products, and those were at most 0.5 eV lower.", "As a test of the program alone, VASP made r²SCAN+rVV10 single points on the same structures for 1099 steps of smaller fragments without spin. Its barriers differed from our DFT code's by a mean 0.004 eV (0.6% of their mean size), and by at most 0.03."], "outcome": "The top is a saddle that was converged on DFT's forces, with a negative curvature along its mode. DFT relaxations from its two sides gave the structures before and after it. Those could stop at 0.05 eV/Å, so either may be a shelf and no true minimum.", "top_above_the_reactants_eV": {"rev-vdW-DF2": 0.25, "r²SCAN+rVV10": 0.27, "optB88-vdW": 0.27, "RPBE": 0.3, "range": "0.05 eV, 18% of their mean size (0.02 eV without RPBE)"}, "reaction_energy_eV": {"rev-vdW-DF2": -0.42, "r²SCAN+rVV10": -0.41, "optB88-vdW": -0.38, "RPBE": -0.51, "range": "0.13 eV, 30% of their mean size (0.04 eV without RPBE)", "signs": "agree"}, "rates": {"about": "By transition-state theory, at kT/h over the highest in free energy of the top and the two sides, with no tunnelling, diffusion or count of equivalent paths. Where two fragments meet, a constant is per site, and is to be multiplied by both coverages. The adsorbate's atoms vibrate harmonically on a rigid slab, with imaginary modes and those under 50 cm⁻¹ raised to that, which understates the entropy of what is loosely bound.", "°C": [200, 300, 400], "forward": {"rev-vdW-DF2_zero_point_change_to_the_top_eV": -0.01, "rev-vdW-DF2_prefactor_over_the_top_at_300_°C_per_s": "4.6e+12", "log10_rate_constant_per_s": {"rev-vdW-DF2": [10.1, 10.6, 10.9], "r²SCAN+rVV10": [9.9, 10.4, 10.7], "optB88-vdW": [9.9, 10.4, 10.8], "RPBE": [9.5, 10.1, 10.5], "range": [0.6, 0.5, 0.4], "range_without_RPBE": [0.2, 0.2, 0.2]}}, "backward": {"rev-vdW-DF2_zero_point_change_to_the_top_eV": 0.0, "rev-vdW-DF2_prefactor_over_the_top_at_300_°C_per_s": "3.0e+12", "log10_rate_constant_per_s": {"rev-vdW-DF2": [5.4, 6.6, 7.5], "r²SCAN+rVV10": [5.3, 6.5, 7.4], "optB88-vdW": [5.6, 6.8, 7.6], "RPBE": [3.9, 5.4, 6.4], "range": [1.7, 1.4, 1.2], "range_without_RPBE": [0.3, 0.3, 0.2]}}}, "in_rev-vdW-DF2": {"apart": {"AlClF*": "Al to 3 Al; F to 1 Al", "AlF*": "Al to 4 Al", "Cl*": "Cl to 2 Al"}, "along_the_path": {"before": {"eV_against_the_top_on_the_structures_mesh": -0.1, "parting_Al1–Cl2_Å": 2.38, "bonded": "Al to 4 Al; Cl to 1 Al"}, "top": {"eV_against_the_top_on_the_structures_mesh": 0.0, "parting_Al1–Cl2_Å": 3.13, "bonded": "Al to 4 Al; Cl to 1 Al"}, "after": {"eV_against_the_top_on_the_structures_mesh": -0.26, "parting_Al1–Cl2_Å": 4.28, "bonded": "Al to 4 Al; Cl to 1 Al"}}, "at_the_top": {"bonds_to_the_slab_Å": {"Al1–Al(s)": [2.54, 2.68, 2.68, 2.81], "Cl2–Al(s)": [2.25]}, "own_bonds_Å": {"Al1–F3": 1.67}, "bader_charge_e": "not given, as its basins were doubtful", "work_function_eV": {"clean": 3.87, "with_it": 4.87}, "largest_move_of_a_slab_atom_Å": 0.38, "wavenumbers_cm-1": "25i 49 72 115 155 165 215 260 795", "structure_Å": "Al1 0.00 0.00 1.92; Cl2 1.46 2.74 2.28; F3 0.04 0.04 3.59; Al(s) -1.51 1.17 0.05; Al(s) 1.76 -0.78 0.06; Al(s) 1.14 1.91 0.21; Al(s) -0.95 -1.60 0.19"}}, "run_times": ["a search for a fragment's poses with the learned potential PET-MAD (93 atoms): 453 s on 16 vCPUs (Intel Xeon).", "a search for a step's saddles with the learned potential PET-MAD (93 atoms): 1,552 s on 16 vCPUs (Intel Xeon).", "rev-vdW-DF2 search for a saddle and its ends in our DFT code, with the learned potential PET-MAD choosing the steps (93 atoms): 595 s on 16 vCPUs (AMD EPYC).", "rev-vdW-DF2 relaxation of a slab in our DFT code (90 atoms): 31 s on 16 vCPUs (AMD EPYC).", "rev-vdW-DF2 single point on a slab in our DFT code, with a search for lower electronic states, 3 runs (90 to 93 atoms): 43 to 758 s each on 16 vCPUs (Intel Xeon).", "r²SCAN+rVV10 single point on a slab in our DFT code, with a search for lower electronic states, 2 runs (90 to 93 atoms): 135 to 143 s each on 16 vCPUs (AMD EPYC).", "optB88-vdW single point on a slab in our DFT code, with a search for lower electronic states, 2 runs (90 to 93 atoms): 32 to 145 s each on 16 vCPUs (AMD EPYC, Intel Xeon).", "RPBE single point on a slab in our DFT code, with a search for lower electronic states, 2 runs (90 to 93 atoms): 40 to 42 s each on 16 vCPUs (AMD EPYC).", "searches for saddles and their ends with a learned potential, and not DFT (93 atoms): 12 s on one shared H100.", "rev-vdW-DF2 force constants of an adsorbate by finite differences in our DFT code (93 atoms): 502 s on 16 vCPUs (Intel Xeon)."]}